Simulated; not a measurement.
{"formula": "ScCo8", "space_group": "I4/mmm", "property": "plasma frequency and Fermi velocity", "method": {"name": "r²SCAN", "program": "The DFT code and BoltzTraP2 26.3.1", "known_error": "In our tests on 28 metals, its plasma frequencies missed the measured ones by 13% in the median and were mostly too high, most of all in the magnets Fe and FeSn, at 1.7 and 2.6 times the measured."}, "notes": ["BoltzTraP2 interpolated the bands from 210 irreducible k-points. The sums over the Fermi surface are at 300 K, without spin–orbit coupling. The plasma frequency is Drude's, unscreened. All electrons are taken to have one mean free path λ, which isn't calculated. Correlations that make electrons heavier are left out.", "These are the figures of the magnetic order that is given, and can change much with that order.", "The remaining notes are on the crystal's structure and ground state.", "r²SCAN puts the magnetic metals Cr, Fe and Co too low in energy beside many of their compounds, so one that has been made can seem unstable, most of all where that element is among its competing phases.", "r²SCAN can give a metal moments that are too large, or that the real one lacks, and can choose the wrong order."], "structure": {"cell": {"a": 7.657, "c": 3.606}, "sites": [["Sc", "2a", 0, 0, 0], ["Co", "8h", 0.3206, 0.3206, 0], ["Co", "8i", 0.3453, 0, 0]], "relaxed_in": "r²SCAN", "starting_structure": "a calculated one from the Alexandria database"}, "values": {"plasma_frequency_eV": 4.28, "rms_fermi_velocity_1e5_m_per_s": 4.15, "resistivity_times_mean_free_path_1e-16_ohm_m2": 14.5, "lowest_plasma_frequency_eV": 4.1, "highest_plasma_frequency_eV": 4.63, "resistivity_times_mean_free_path_along_best_axis_1e-16_ohm_m2": 10.8, "resistivity_times_mean_free_path_along_worst_axis_1e-16_ohm_m2": 17.6, "spin_polarisation_of_current_percent": 55}, "ground_state": {"method": "r²SCAN", "program": "dft", "energy_above_hull_meV_per_atom": 86, "magnetic_order": "ferromagnetic"}, "notes_on_the_results": {"notes": ["The plasma frequency is 4.10 eV in the ab plane and 4.63 along c, with a root mean square of 4.28.", "The resistivity times λ is 17.6 × 10⁻¹⁶ Ω m² in the ab plane and 10.8 along c, with a harmonic mean of 14.5.", "The mean plasma frequency is 3.77 eV for the majority spin and 2.04 eV for the minority spin, which add in squares. In these sums the two spins have 0.12 and 0.36 states per eV and atom, with root-mean-square velocities of 7.43 and 2.27 × 10⁵ m/s. With one relaxation time, the current's spin polarisation is 55%, in favour of the majority spin."]}, "run_times": {"this_property": ["r²SCAN single point with band energies, 3 runs (9 atoms, 1,029 k-points, spin-polarised): from 32 s (bands at 210 k-points) to 51 s (bands at 320 k-points) on 16 vCPUs (Intel Xeon), summing to 2.0 min.", "BoltzTraP2, band interpolation and Boltzmann transport, 2 runs (9 atoms, 17 bands): 17 s (78 irreducible k-points) and 17 s (210 irreducible k-points) on 4 vCPUs (AMD EPYC).", "Together these used 34 vCPU-minutes."]}}